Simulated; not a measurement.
{"formula": "LaPd3Rh4O12", "space_group": "Im-3", "property": "magnetic ground state among collinear orders", "method": {"name": "r²SCAN", "program": "dft", "known_error": "On oxides and halides that come out as metals without a U in our tests, it told rightly whether a magnet has a net moment or is an antiferromagnet in 25 of 44, and gave moments to 32 of 38 that have no magnetic order. Its competing phases and elements may have used any of our builds. Put on one zero, their energies agreed within 0.13 meV per atom in nine of ten, but about one magnetic run in fifty ended in another state."}, "notes": ["The moments are spins alone, and a site's is that within a sphere whose radius is about 0.4 of its atom's shortest bond.", "Without a U, r²SCAN can turn an insulating oxide or halide with moments into a metal.", "r²SCAN can give a metal moments that are too large, or that the real one lacks, and can choose the wrong order."], "caution": "Some of these results are doubtful; see the notes after them.", "structure": {"cell": {"a": 7.57}, "sites": [["La", "2a", 0, 0, 0], ["Pd", "6b", 0, 0.5, 0.5], ["Rh", "8c", 0.25, 0.25, 0.25], ["O", "24g", 0, 0.1737, 0.301]], "relaxed_in": "r²SCAN", "starting_structure": "a calculated one from the Alexandria database"}, "values": {"magnetic_order": "ferromagnetic", "kind_of_order_is_decided_in_this_method": false, "net_moment_μB_per_formula_unit": 0.82, "magnetisation_T": 0.044, "site_moments_μB": {"Pd": 0.03, "Rh": 0.09}, "spin_polarisation_at_fermi_level_percent": -32, "list_of_orders": [{"order": "parallel spins", "energy_meV_per_magnetic_atom": 0}, {"order": "no moments", "energy_meV_per_magnetic_atom": 1.4}]}, "ground_state": {"method": "r²SCAN", "program": "dft", "energy_above_hull_meV_per_atom": 13}, "notes_on_the_results": {"notes": ["By their coarse meshes of k-points, the list's energies can be several meV off.", "The polarisation is averaged over about 0.1 eV, and is negative since it favours the minority spin.", "The magnetic order is undecided, since the lowest states are too close to rank with confidence. One of them has no moments, and the values are for another.", "This is the lowest state found from eight collinear starts. The list's distances and energies, per Rh, are from rougher runs with fewer k-points, on the structure relaxed from parallel spins. With the full k-points, and relaxed only where that promised a gain, the best other state lies 1.5 meV per Rh higher.", "The ground state's Fermi level lies about 0.8 eV below a gap of about 0.5 eV, with 3 holes between them for every 20 atoms."]}}